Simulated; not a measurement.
{"formula": "Mg3Pd2Ga4", "space_group": "C2/m", "property": "Bader charges", "method": {"name": "r²SCAN, with Bader's analysis of the density", "program": "our DFT code", "known_error": "In our tests on over 100 crystals, our DFT code's and VASP's mean charges of an element differed by 0.01 e in the median, and by about 0.3 e at most, in perchlorates, where our DFT code's match a calculation with all the electrons."}, "notes": ["Sites are numbered by element in the order of the structure's list, and are given only where an element's atoms differ by 0.05 e or more.", "A Bader charge is not an oxidation state: in a salt it's usually smaller, and in an alloy it also counts how the atoms share the space.", "Our own script averages the atoms' charges, and gives any maximum of the density on a bond between two like atoms of a non-metal or metalloid to those atoms.", "Electrons between the atoms, as in an electride, count as an atom's unless the density has a maximum there."], "values": {"mean_charges_e": {"Mg": 1.6, "Pd": -1.52, "Ga": -0.44}, "charges_of_unlike_sites_e": {"Ga1": -0.35, "Ga2": -0.54}, "mean_basin_volumes_Å3": {"Mg": 6.0, "Pd": 25.2, "Ga": 20.7}}, "structure": {"cell": {"a": 9.833, "b": 4.344, "c": 8.178, "beta": 119.76}, "sites": [["Mg", "2a", 0, 0, 0], ["Mg", "4i", 0.3377, 0, 0.3285], ["Pd", "4i", 0.3894, 0, 0.7233], ["Ga", "4i", 0.0864, 0, 0.4176], ["Ga", "4i", 0.3086, 0, 0.9706]], "relaxed_in": "r²SCAN", "starting_structure": "a calculated one from the Alexandria database"}, "ground_state": {"method": "r²SCAN", "program": "our DFT code", "energy_above_hull_meV_per_atom": 8, "magnetic_order": "none"}, "run_times": {"this_property": ["Our DFT code, r²SCAN single point with Bader charges (9 atoms, 648 k-points): 17 s on 16 vCPUs (AMD EPYC)."]}}